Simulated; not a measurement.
{"formula": "Y3Mg3IrZn2", "space_group": "P-62m", "property": "optical response and colour of a metal", "method": {"name": "r²SCAN", "program": "dft", "known_error": "In our tests on 21 metals, its reflectance near 633 nm missed the measured one by 4 percentage points in the median, but by 19 to 28 in copper, TiN and AuAl₂, and in an earlier test by 38 in VN."}, "notes": ["The spectrum is that of independent particles, without local fields or spin–orbit coupling. The free electrons' damping isn't calculated, but taken as 0.1 eV. The transitions between bands are smeared by 0.1 eV, and their lifetimes, which would smooth peaks and dips, are left out.", "A reflectance is a flat surface's at normal incidence, and the colour is that of its mirror reflection in daylight. They and ε are means over polarisations. The film is free-standing and has that mean ε, and the sunlight is AM1.5G. The sphere is far smaller than the wavelength, and a value for a range is a mean over photon energy. The dip is the lowest clear local minimum from 390 to 750 nm, and its place is only rough.", "The lowest plasmon is taken as the first energy at which ε₁ rises through zero with an ε₂ under 2, or under 5 if that zero is sharp. The strongest peak of energy loss can lie far higher. Over 8 eV ε₁ often grazes zero, so the plasmon can be many eV wide, and another zero could have counted. Its energy hasn't been tested against measurement."], "values": {"unscreened_plasma_energy_of_free_electrons_eV": 3.62, "least_unscreened_plasma_energy_over_polarisations_eV": 3.06, "polarisation_of_plasmon_and_onset": "along c", "lowest_plasmon_eV": 12.43, "interband_onset_eV": null, "reflectance_percent": {"450 nm": 42, "550 nm": 59, "633 nm": 58, "650 nm": 59}, "permittivity_at_633_nm": {"ε1": -5.7, "ε2": 13}, "dip_in_reflectance": {"wavelength_nm": 440, "reflectance_percent": 42}, "interband_ε2": {"0.5 eV": 50, "0.75 eV": 41, "1 eV": 42, "1.25 eV": 23, "1.5 eV": 17, "2 eV": 13, "3 eV": 9.5, "5 eV": 6.6}, "plasmonic_quality_−ε1/ε2_at_633_nm": 0.43, "colour_CIELAB": {"L*": 80, "a*": -3, "b*": 13, "C*": 13}, "sunlight_absorbed_by_an_opaque_piece_percent": 38, "daylight_through_a_10_nm_film_percent": 35, "width_of_hyperbolic_range_eV": 0.0, "absorption_of_a_small_sphere_in_water_um2_per_um3": {"400 to 700 nm": 26, "700 to 1350 nm": 5.9}, "mean_interband_ε2_from_800_to_2500_nm": 33}, "structure": {"cell": {"a": 7.305, "c": 4.326}, "sites": [["Y", "3f", 0.3993, 0, 0], ["Mg", "3g", 0.7642, 0, 0.5], ["Ir", "1a", 0, 0, 0], ["Zn", "2d", "1/3", "2/3", 0.5]], "relaxed_in": "r²SCAN", "starting_structure": "a calculated one from the Open Quantum Materials Database"}, "ground_state": {"method": "r²SCAN", "program": "dft", "energy_above_hull_meV_per_atom": 43, "magnetic_order": "none"}, "notes_on_the_results": {"notes": ["The free electrons' plasma energy is 3.62 eV (3.1 across c and 4.5 along c). The plasmon is given for light polarised along c, where the crystal conducts best. That polarisation's ε₁ first rises through zero at 2.89 eV, but with an ε₂ of 5.4 that is too damped to count as a plasmon. The lowest zero that is sharp, or has little loss, is the plasmon at 12.43 eV.", "Up to 8 eV, the mean ε₂ of the transitions between bands has a local peak of 6.9 at 4.9 eV. For light polarised along c, the ε₂ of the transitions between bands is already over 1 at 0.3 eV, the lowest energy that is looked at, so no onset is given. A clear window, in which it stays under 1 just above the plasmon, is looked for only where the plasmon lies under 5 eV.", "At 633 nm, by axis, ε is −3.3 + 14i across c and −11 + 12i along c. Depending on the polarisation, it reflects 53% across c and 68% along c, a contrast of 15 points.", "Between 0.5 and 5 eV, a small sphere of it in water absorbs with its most prominent peak at 3.96 eV, where its cross-section for each volume is 77 μm² per μm³ and ε is −2.1 + 4.3i for the polarisation that absorbs most. The sphere's plasmon needs ε₁ near −3.5 and a small ε₂.", "From 4.47 eV to 4.81 eV, ε₁ is negative for one polarisation and positive for another, and that is the widest of several such stretches. But to count as hyperbolic it has to be larger in size than ε₂ in both, and no such range is 0.05 eV wide. Within that stretch it comes nearest at 4.56 eV, where ε is −0.30 + 5.9i across c and 0.99 + 6.4i along c."]}, "run_times": {"this_property": ["r²SCAN single point with independent-particle optics (9 atoms, 360 k-points, 131 bands, k·p interpolation between the k-points): 75 s on 4 vCPUs (AMD EPYC)."]}}